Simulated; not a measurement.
{"material": "amorphous Hf₈₄Ti₁₀Ta₆ oxide", "family": "amorphous high-κ oxides", "design": {"base": "Hf", "second": "Ti", "second_percent": 10, "third": "Ta", "third_percent": 6, "fourth": null, "fourth_percent": 0, "nitrogen": 0}, "nominal_atomic_percent": {"Hf": 27.72, "O": 67.0, "Ta": 1.98, "Ti": 3.3}, "method": "One cell of this glass, which learned potentials quenched from the melt and DFT then relaxed. One cell's values scatter about the glass's. Springs kept the hot anions from pairing. So fast a quench leaves more disorder than a real glass has, and the composition may really crystallise or unmix. VASP then calculated the cells in r²SCAN+rVV10 at one k-point, without spin. A cell counts as relaxed if no force is over 0.15 eV/Å. A learned potential proposes how the ions follow a strain or a field, and directions in which it slides are pinned. That can leave one cell's modulus a fifth too high. The moduli are Voigt's averages, an upper bound. Neighbours are counted within 1.32 times the cation's usual distance to its three nearest anions, and their means are over the cations. The mean bond length averages each kind of bond's median. The formation energy is from the elements' crystals and molecules, whose runs had their own cutoff and k-meshes, with no correction. The electrons' responses are plain r²SCAN's. The spectrum is of independent electrons on a finer mesh, with the empty bands raised by HSE06's shift. Tauc's line is fitted where α is 30,000 to 200,000 per cm, and no gap is given where it ends well below the cells' lowest transitions. The index is at 633 nm, from ε∞ in a finite field, with that spectrum's dispersion.", "check_against_measurements": {"summary": "Against measurements on dense films and bulk glasses of oxides and oxynitrides, this method's mean error, and its root-mean-square error in a change, were: density 1% low and 5% (45 cases); Young's modulus 18% low and 21% (29 cases); index 1% high and 3% (34 cases); dielectric constant κ 3% low and 37% (76 cases); Tauc gap 13% low and 23% (31 cases, and 1 with no value). Over amorphous materials of all sorts, they were 1% high and 2% for 50 bond lengths, and 1% high and 13% for 53 coordination numbers. No formation energy or thermal conductivity was compared.", "properties": {"density": {"bar": "met", "least_change_taken_as_resolved": "12%"}, "Young's modulus": {"bar": "missed, with an error in a change of 21% (23% among films), against a bar of 11% and 64% for predicting no change", "least_change_taken_as_resolved": "26%"}, "refractive index": {"bar": "missed, with an error in a change of 4.1% among films, against a bar of 3.5% and 19% for predicting no change", "least_change_taken_as_resolved": "7%"}, "dielectric constant κ": {"bar": "missed, with an error in a change of 37% (45% among films), against a bar of 15% and 90% for predicting no change", "least_change_taken_as_resolved": "57%"}, "Tauc gap": {"bar": "missed, with an error in a change of 23%, against a bar of 9% and 39% for predicting no change", "least_change_taken_as_resolved": "26%"}, "mean bond length": {"bar": "missed, with an error in a change of 2.7% among films, against a bar of 2% and 22% for predicting no change", "least_change_taken_as_resolved": "4%"}, "mean coordination number": {"bar": "missed, with an error in a change of 13% (15% among films), against a bar of 10% and 69% for predicting no change", "least_change_taken_as_resolved": "17%"}}}, "atoms_in_the_cell": {"Hf": 27, "O": 67, "Ta": 2, "Ti": 4}, "density_g_per_cm3": 8.713, "youngs_modulus_gpa": 143.064, "mean_coordination": 6.212, "mean_bond_length_angstrom": 2.077, "formation_energy_ev_per_atom": -3.648, "static_dielectric_constant": 18.903, "refractive_index": 2.12, "tauc_gap_ev": 4.376, "bulk_modulus_gpa": 139.728, "shear_modulus_gpa": 53.81, "electronic_dielectric_constant": 4.351, "hse06_gap_between_levels_at_gamma_ev": 4.748, "failures": [], "structure_from_the_learned_potential": {"cubic_cell_side_angstrom": 10.775, "positions_angstrom": {"Hf": [[2.822, 0.877, 6.361], [3.852, 7.912, 0.201], [5.045, 2.371, 4.417], [1.152, 3.623, 10.668], [9.701, 2.277, 7.918], [9.601, 9.263, 7.334], [7.258, 4.426, 7.744], [6.777, 7.77, 2.358], [4.513, 9.83, 3.428], [10.558, 0.507, 4.53], [8.371, 3.721, 0.441], [6.739, 1.554, 9.722], [0.28, 3.773, 3.282], [4.108, 9.669, 8.522], [3.938, 1.652, 1.282], [3.194, 4.584, 7.201], [10.207, 7.839, 4.069], [1.015, 6.983, 9.189], [1.477, 0.442, 9.753], [9.27, 9.666, 10.521], [7.377, 0.657, 2.465], [7.069, 4.929, 3.669], [10.644, 5.638, 6.387], [4.061, 4.79, 2.587], [9.381, 6.565, 0.878], [6.715, 7.742, 9.239], [6.449, 7.756, 6.034]], "O": [[9.298, 6.651, 5.345], [5.047, 4.589, 8.019], [9.935, 9.399, 5.345], [0.959, 0.619, 6.128], [2.147, 1.908, 0.326], [8.775, 5.385, 10.139], [10.423, 7.921, 10.547], [9.07, 3.942, 3.854], [5.314, 0.875, 2.673], [9.763, 2.255, 5.795], [1.358, 5.37, 7.838], [2.883, 9.832, 10.258], [10.289, 3.458, 1.11], [5.085, 4.453, 4.319], [2.985, 4.153, 9.388], [3.509, 6.24, 6.181], [2.928, 0.658, 8.304], [0.058, 6.231, 2.554], [1.849, 4.248, 1.881], [10.692, 7.503, 7.614], [4.115, 0.501, 4.91], [6.818, 2.824, 3.404], [8.12, 5.185, 1.874], [7.298, 2.277, 7.741], [3.461, 5.915, 0.704], [8.956, 0.449, 7.287], [8.829, 2.497, 9.67], [3.663, 2.784, 3.046], [5.573, 0.236, 7.908], [0.636, 2.343, 9.038], [0.416, 10.473, 0.607], [4.62, 3.626, 0.872], [7.656, 7.794, 0.413], [1.094, 7.258, 5.237], [7.76, 10.72, 9.694], [5.393, 6.441, 10.108], [8.846, 7.756, 2.591], [6.626, 9.584, 3.282], [4.824, 8.428, 1.903], [2.937, 9.318, 6.721], [1.995, 8.038, 1.247], [5.325, 9.004, 10.043], [10.691, 10.197, 8.873], [5.363, 8.241, 7.686], [7.516, 9.362, 6.41], [6.954, 6.868, 4.28], [4.825, 8.369, 4.96], [6.533, 3.85, 9.824], [2.666, 8.946, 3.837], [8.752, 1.057, 3.83], [7.24, 4.097, 5.74], [5.765, 5.872, 2.291], [0.257, 9.711, 3.181], [8.497, 8.518, 8.811], [0.709, 1.9, 3.473], [8.542, 10.297, 1.438], [3.476, 2.829, 6.172], [7.304, 2.006, 0.915], [9.36, 4.31, 7.478], [3.016, 10.75, 2.117], [0.779, 5.656, 10.727], [2.866, 7.61, 9.131], [6.675, 1.313, 5.388], [0.804, 4.492, 5.072], [4.946, 1.182, 10.457], [2.815, 6.224, 3.274], [7.126, 6.437, 7.541]], "Ta": [[2.888, 7.905, 5.416], [4.714, 4.68, 10.058]], "Ti": [[8.248, 2.633, 4.904], [1.759, 6.221, 1.814], [7.071, 0.427, 6.899], [1.519, 9.737, 1.891]]}}, "structure_relaxed_by_dft": {"cubic_cell_side_angstrom": 10.709, "positions_angstrom": {"Hf": [[2.489, 0.856, 6.057], [3.593, 7.938, 10.626], [4.907, 2.338, 4.451], [1.353, 3.402, 0.192], [9.717, 2.091, 7.949], [9.476, 8.753, 7.309], [7.78, 4.645, 8.09], [6.382, 7.596, 2.521], [4.389, 9.881, 3.201], [10.144, 0.461, 5.091], [9.027, 3.299, 0.792], [7.037, 1.864, 9.585], [0.704, 3.274, 3.528], [4.647, 10.383, 8.78], [4.101, 1.669, 1.145], [3.219, 4.689, 6.163], [10.069, 7.817, 3.912], [0.773, 6.086, 9.013], [1.498, 0.403, 9.241], [9.493, 9.72, 10.314], [7.453, 0.444, 2.448], [7.821, 5.198, 3.925], [10.631, 5.323, 5.985], [4.129, 4.803, 2.57], [9.144, 6.494, 0.877], [6.82, 7.413, 9.452], [5.821, 7.563, 6.103]], "O": [[9.165, 6.477, 5.13], [4.216, 4.364, 7.828], [10.189, 9.189, 5.466], [0.662, 1.031, 7.05], [2.495, 1.773, 10.669], [8.201, 5.889, 9.685], [10.174, 7.756, 10.477], [9.812, 4.277, 4.097], [5.458, 0.968, 2.588], [9.63, 2.38, 5.819], [1.563, 5.344, 7.28], [2.988, 9.817, 9.896], [10.678, 2.594, 1.656], [4.547, 4.425, 4.58], [2.365, 4.59, 9.695], [3.813, 6.717, 6.238], [3.13, 0.793, 7.989], [0.071, 6.658, 2.338], [1.786, 4.398, 2.116], [10.275, 6.938, 7.559], [3.949, 0.487, 4.69], [6.898, 3.214, 3.948], [8.415, 4.77, 1.868], [7.66, 2.58, 7.518], [3.31, 6.085, 0.993], [8.779, 0.195, 6.788], [8.619, 3.297, 9.574], [3.697, 2.768, 2.882], [6.458, 0.47, 8.239], [0.447, 2.266, 9.41], [0.557, 10.5, 0.371], [4.36, 3.67, 0.668], [7.273, 7.458, 0.697], [0.986, 7.036, 5.008], [8.833, 0.815, 9.444], [4.984, 6.367, 9.848], [8.438, 7.217, 2.804], [6.54, 9.519, 3.284], [4.683, 8.428, 1.706], [2.366, 9.442, 6.233], [1.922, 8.207, 1.214], [5.309, 8.774, 9.738], [0.038, 9.75, 8.573], [5.269, 9.42, 7.014], [7.563, 8.733, 6.236], [6.587, 6.73, 4.504], [4.595, 8.416, 4.607], [6.14, 3.773, 9.369], [2.415, 9.032, 3.561], [8.677, 1.017, 3.89], [7.667, 4.456, 5.927], [5.925, 5.593, 2.416], [10.616, 9.678, 3.008], [8.169, 8.812, 8.905], [1.114, 1.412, 4.392], [8.314, 10.012, 1.152], [3.5, 2.602, 5.953], [7.543, 1.975, 0.977], [9.801, 4.297, 7.603], [2.983, 0.141, 1.953], [10.566, 4.927, 10.691], [2.229, 7.259, 9.326], [6.426, 1.226, 5.526], [1.511, 4.279, 5.036], [5.256, 1.026, 10.318], [3.018, 6.35, 3.531], [6.626, 6.413, 7.626]], "Ta": [[2.704, 7.981, 5.15], [4.371, 4.635, 9.654]], "Ti": [[7.819, 2.616, 5.532], [1.907, 6.496, 2.124], [6.897, 10.468, 6.62], [1.388, 9.814, 1.937]]}}, "run_times": ["melt and quench on the learned potential PET-MAD-S 1.6 (with VASP's single points, to correct its pressure), 6 runs (100 atoms): 5,341 to 12,214 s each on 4 vCPUs (AMD EPYC, Intel Xeon).", "r²SCAN+rVV10 relaxation in VASP, 6 runs (100 atoms): 528 to 2,968 s each on 16 vCPUs (AMD EPYC, Intel Xeon).", "r²SCAN response to a field in VASP, 4 runs (100 atoms): 923 to 1,735 s each on 16 vCPUs (AMD EPYC, Intel Xeon).", "r²SCAN+rVV10 force constants in VASP, 4 runs (100 atoms): 644 to 1,029 s each on 16 vCPUs (AMD EPYC, Intel Xeon).", "r²SCAN+rVV10 elastic constants in VASP, 6 runs (100 atoms): 913 to 1,662 s each on 16 vCPUs (AMD EPYC, Intel Xeon).", "HSE06 levels in VASP, 4 runs (100 atoms): 269 to 381 s each on 16 vCPUs (AMD EPYC, Intel Xeon).", "r²SCAN optical spectrum in VASP, 4 runs (100 atoms): 681 to 1,308 s each on 16 vCPUs (AMD EPYC)."]}